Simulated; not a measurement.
{"formula": "Mg2ZrTa3N6", "space_group": "C2/m", "property": "plasma frequency and Fermi velocity", "method": {"name": "r²SCAN", "program": "The DFT code and BoltzTraP2 26.3.1", "known_error": "In our tests on 28 metals, its plasma frequencies missed the measured ones by 13% in the median and were mostly too high, most of all in the magnets Fe and FeSn, at 1.7 and 2.6 times the measured."}, "notes": ["BoltzTraP2 interpolated the bands from 1241 irreducible k-points. The sums over the Fermi surface are at 300 K, without spin–orbit coupling. The plasma frequency is Drude's, unscreened. All electrons are taken to have one mean free path λ, which isn't calculated. Correlations that make electrons heavier are left out."], "values": {"plasma_frequency_eV": 4.06, "rms_fermi_velocity_1e5_m_per_s": 5.03, "resistivity_times_mean_free_path_1e-16_ohm_m2": 16.4, "lowest_plasma_frequency_eV": 2.87, "highest_plasma_frequency_eV": 4.78, "resistivity_times_mean_free_path_along_best_axis_1e-16_ohm_m2": 12.3, "resistivity_times_mean_free_path_along_worst_axis_1e-16_ohm_m2": 28.5}, "structure": {"cell": {"a": 5.336, "b": 9.266, "c": 5.466, "beta": 108.91}, "sites": [["Mg", "4g", 0, 0.3346, 0], ["Zr", "2a", 0, 0, 0], ["Ta", "2d", 0, 0.5, 0.5], ["Ta", "4h", 0, 0.1792, 0.5], ["N", "4i", 0.2519, 0, 0.7354], ["N", "8j", 0.2474, 0.3295, 0.753]], "relaxed_in": "r²SCAN", "starting_structure": "a calculated one from the Alexandria database"}, "ground_state": {"method": "r²SCAN", "program": "dft", "energy_above_hull_meV_per_atom": 107, "magnetic_order": "none"}, "notes_on_the_results": {"notes": ["The plasma frequency is 4.78 eV at 8° from the normal to the bc plane, 4.29 along b and 2.87 at 8° from c, with a root mean square of 4.06. On their own k-mesh, these sums have 0.27 states per eV and atom at the Fermi level.", "The resistivity times λ is 12.3 × 10⁻¹⁶ Ω m² at 9° from the normal to the bc plane, 15.0 along b and 28.5 at 9° from c, with a harmonic mean of 16.4."]}, "run_times": {"this_property": ["r²SCAN single point with band energies, 5 runs (12 atoms, 360 k-points): from 13 s (bands at 165 k-points) to 33 s (bands at 1,241 k-points) on 16 vCPUs (Intel Xeon), summing to 98 s.", "BoltzTraP2, band interpolation and Boltzmann transport, 3 runs (12 atoms, 4 bands): from 5 s (165 irreducible k-points) to 9 s (1,241 irreducible k-points) on 4 vCPUs (AMD EPYC), summing to 19 s.", "Together these used 27 vCPU-minutes."]}}